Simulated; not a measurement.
{"material": "amorphous Si₀.₇Al₀.₃O₀.₇₄N₀.₇₄ on monolayer MoS₂", "family": "amorphous insulators on monolayer channels", "design": {"channel": "MoS2", "host": "Si", "guest": "Al", "share": 0.3, "nitrogen": 0.5}, "what": "one periodic stack of amorphous Si₀.₇Al₀.₃O₀.₇₄N₀.₇₄ and monolayer MoS₂, with two interfaces", "formula": "Al17Mo12H8N43O43S24Si39", "method": "A stack is periodic, with one perfect trigonal prismatic sheet of 12 formula units between the two faces of a film of the insulator. The film was melted and quenched alone by the learned potential PET-MAD, with every mass set to 25 u, and four hydrogens on each face, which extra anions balance (two H₂O in an oxide). Restraints kept it within 21 Å, the anions apart, and each hydrogen on an anion near its face. That potential, with D3's dispersion, laid the sheet on the film and set the stack's height. Then r²SCAN+rVV10 relaxed its atoms for up to about eight steps at Γ, and r²SCAN at one other k-point lined up the sheet and the film's middle by the potentials at their atoms. The insulator's edges are medians over 6 cells of the glass alone, which PET-MAD quenched and r²SCAN relaxed. They are from PBE0 with 1/ε∞ of exact exchange, in one snapshot of PET-MAD's zero-point and 300 K vibrations. The sheet is cut from the 2H crystal, as r²SCAN+rVV10 relaxes that. Its edges are the free sheet's in HSE06, each moved as spin–orbit coupling moves r²SCAN's. The code is our DFT code, but for the crystal, the spin–orbit shifts and the glass's ε∞, which are VASP's.", "check_against_measurements": {"summary": "This method failed its check, against 20 barriers for holes by photoemission on MoS₂ and WS₂ of one or more layers. A change of insulator was 1.31 eV off (root mean square), where 0.5 was allowed and predicting no change gives 1.28. The values were 1.0 eV off, and the worst, one each of TiO₂ and ZnO, 2.5 eV. Three changes of channel on silica were 0.95 eV off, against 0.57. Six conduction edges by internal photoemission were from 0.4 eV too low to 1.4 eV too high. These figures are from before hydrogen was tethered to the anions in the melt. The channel's gap, which the barrier for electrons subtracts, is unchecked, as are the density, the permittivity and the bonds.", "properties": {}}, "caveats": ["The barriers rest on the dipoles of the film's faces, which the potential and the assumed amount of hydrogen set, and the standard errors leave that out. The potential feels no long-range field, and nothing keeps a film unpolarised. So a stack's barriers are for the film's middle, between faces whose own can differ by 2 eV. An insulator that is grown on a sheet may meet it quite differently, and its screening of the sheet's gap isn't included.", "A stack has a gap if r²SCAN gives it over 0.3 eV at its one k-point. The others are averaged in, and the mean is unsound if they are the majority.", "By our own rule, a cell is partly crystallised if its cations' strongest Bragg peak is over half a perfect crystal's. Glassy ones have 0.15 to 0.4 of it, and some lie between.", "The hybrid's gaps of these glasses can miss those of real films by about 2 eV either way. Silica's is 9.9 eV against a measured 8.9 (Afanas'ev and Stesmans, 2000).", "The quick quench leaves defects in some films, such as molecules of water, or silicon with under four anions."], "against_photoemission": "This very pair wasn't compared. In the check's SiO₂ on monolayer MoS₂, the insulator's conduction edge over the channel's valence edge is 1.41 eV above one group's measured value. In the check's SiO₂ on multilayer MoS₂, the insulator's conduction edge over the channel's valence edge is 0.97 eV above one group's measured value. Nitrogen moves the valence edge, and this design may miss by another amount.", "this_stack": {"electron_barrier_ev": 2.17, "hole_barrier_ev": 1.701, "r2scan_gap_at_one_k_point_ev": 1.205}, "mean_of_all_stacks": {"electron_barrier_ev": 2.565, "hole_barrier_ev": 1.308, "percent_with_a_gap": 75.0}, "partly_crystallised": false, "strongest_bragg_peak_of_the_cations": 0.162, "closest_pair_across_without_hydrogen": {"atoms": "S–O", "angstrom": 2.89}, "hydrogens_on_no_anion": 0, "oxygens_with_two_or_more_hydrogens": 0, "silicons_with_under_four_anions": 0, "quench_ps": 14.1, "structure_from_learned_potential": {"lattice_angstrom": [[11.0, 0.0, 0.0], [-5.5, 9.526, 0.0], [0.0, 0.0, 26.347]], "sites_fractional": [["Mo", 0.1507, 0.6917, 0.0569], ["S", 0.8162, 0.3558, 0.9974], ["S", 0.8174, 0.3553, 0.1156], ["Mo", 0.3183, 0.0225, 0.0574], ["S", 0.9836, 0.6898, 0.9982], ["S", 0.984, 0.6891, 0.1163], ["Mo", 0.151, 0.189, 0.0573], ["S", 0.8177, 0.8552, 0.9984], ["S", 0.8177, 0.8568, 0.1165], ["Mo", 0.3174, 0.523, 0.0565], ["S", 0.9846, 0.1883, 0.9978], ["S", 0.9839, 0.1899, 0.1157], ["Mo", 0.4839, 0.8565, 0.0567], ["S", 0.1507, 0.526, 0.9982], ["S", 0.1497, 0.5241, 0.114], ["Mo", 0.4844, 0.3552, 0.0578], ["S", 0.151, 0.0219, 0.9986], ["S", 0.1513, 0.0229, 0.1165], ["Mo", 0.6509, 0.6894, 0.0577], ["S", 0.3184, 0.3553, 0.9984], ["S", 0.3174, 0.3568, 0.1163], ["Mo", 0.8175, 0.0221, 0.0569], ["S", 0.4847, 0.6896, 0.9979], ["S", 0.4823, 0.6902, 0.1158], ["Mo", 0.6506, 0.1888, 0.0568], ["S", 0.3177, 0.857, 0.9978], ["S", 0.3184, 0.8566, 0.1162], ["Mo", 0.8176, 0.5224, 0.0572], ["S", 0.484, 0.1894, 0.9983], ["S", 0.4851, 0.1889, 0.1164], ["Mo", 0.9838, 0.8554, 0.0576], ["S", 0.6501, 0.5223, 0.9991], ["S", 0.6515, 0.5227, 0.1165], ["Mo", 0.9831, 0.3556, 0.056], ["S", 0.6513, 0.0226, 0.9978], ["S", 0.6509, 0.0225, 0.1157], ["Al", 0.084, 0.9537, 0.5874], ["N", 0.4971, 0.6134, 0.3907], ["N", 0.1644, 0.4835, 0.4741], ["O", 0.6796, 0.7638, 0.4725], ["O", 0.4558, 0.3528, 0.3509], ["Al", 0.0238, 0.7955, 0.7632], ["O", 0.5158, 0.4035, 0.7876], ["N", 0.9461, 0.5993, 0.5609], ["Si", 0.2923, 0.9389, 0.6468], ["O", 0.9342, 0.6416, 0.717], ["Al", 0.5414, 0.3894, 0.4897], ["Si", 0.2918, 0.8408, 0.4094], ["O", 0.1794, 0.4267, 0.9036], ["N", 0.8805, 0.3568, 0.5039], ["Si", 0.1617, 0.3399, 0.2765], ["O", 0.3357, 0.1579, 0.2731], ["N", 0.2472, 0.0538, 0.6242], ["Si", 0.5035, 0.3091, 0.7386], ["O", 0.1673, 0.8951, 0.4175], ["N", 0.962, 0.7296, 0.3548], ["O", 0.6439, 0.0772, 0.7538], ["O", 0.5613, 0.6364, 0.2241], ["N", 0.8958, 0.7882, 0.6072], ["O", 0.5202, 0.8565, 0.5491], ["Si", 0.1216, 0.9037, 0.3564], ["N", 0.1055, 0.4267, 0.3184], ["Si", 0.8017, 0.6143, 0.577], ["Si", 0.0529, 0.4875, 0.2681], ["N", 0.5128, 0.2579, 0.611], ["O", 0.6476, 0.6215, 0.3141], ["N", 0.3423, 0.4127, 0.2756], ["O", 0.2441, 0.6565, 0.8506], ["N", 0.3676, 0.69, 0.2917], ["N", 0.4619, 0.9844, 0.4126], ["Si", 0.792, 0.9332, 0.4594], ["N", 0.804, 0.8682, 0.694], ["N", 0.7717, 0.0459, 0.5037], ["O", 0.7914, 0.4767, 0.7948], ["Al", 0.8019, 0.4181, 0.8582], ["N", 0.4469, 0.2391, 0.4401], ["N", 0.2661, 0.6798, 0.3786], ["Si", 0.5788, 0.5301, 0.3639], ["Si", 0.8285, 0.2689, 0.3834], ["N", 0.4345, 0.9276, 0.8072], ["O", 0.2401, 0.7757, 0.4665], ["Si", 0.1247, 0.489, 0.8577], ["Si", 0.8796, 0.5841, 0.3961], ["O", 0.7141, 0.2188, 0.8555], ["Al", 0.3881, 0.7814, 0.5938], ["O", 0.111, 0.8661, 0.5329], ["O", 0.3583, 0.7209, 0.6545], ["Si", 0.266, 0.6594, 0.4923], ["Si", 0.3517, 0.2246, 0.635], ["N", 0.5859, 0.4088, 0.2526], ["O", 0.3305, 0.6953, 0.7545], ["Si", 0.6585, 0.3762, 0.6426], ["Si", 0.4342, 0.7052, 0.3532], ["Si", 0.1143, 0.7266, 0.5685], ["Si", 0.6238, 0.0121, 0.383], ["Al", 0.0334, 0.8407, 0.4674], ["O", 0.8137, 0.1436, 0.6614], ["N", 0.0607, 0.1712, 0.2686], ["Si", 0.6597, 0.5894, 0.254], ["N", 0.0016, 0.3186, 0.5883], ["N", 0.9124, 0.4489, 0.3825], ["O", 0.4587, 0.1599, 0.765], ["Al", 0.3844, 0.5769, 0.2444], ["Si", 0.4654, 0.0216, 0.7524], ["N", 0.2105, 0.4463, 0.7024], ["Si", 0.328, 0.2348, 0.3951], ["Al", 0.0516, 0.1322, 0.4089], ["Al", 0.0934, 0.4595, 0.3866], ["O", 0.9488, 0.8908, 0.7883], ["O", 0.1545, 0.7781, 0.7885], ["Si", 0.6792, 0.9695, 0.5573], ["Al", 0.8173, 0.1549, 0.726], ["Al", 0.5272, 0.123, 0.5754], ["O", 0.89, 0.3951, 0.2487], ["O", 0.909, 0.3437, 0.7359], ["O", 0.7016, 0.5237, 0.3966], ["N", 0.4394, 0.4805, 0.4869], ["Si", 0.3395, 0.6228, 0.7028], ["Si", 0.3337, 0.4121, 0.6786], ["O", 0.4148, 0.9572, 0.6055], ["N", 0.9598, 0.9646, 0.4507], ["N", 0.3779, 0.2891, 0.6967], ["N", 0.4755, 0.5839, 0.6931], ["Si", 0.8689, 0.5155, 0.5046], ["O", 0.117, 0.4026, 0.808], ["N", 0.9699, 0.1347, 0.7425], ["Si", 0.0379, 0.365, 0.5233], ["O", 0.3697, 0.9573, 0.7016], ["N", 0.7085, 0.499, 0.5238], ["Al", 0.9859, 0.7594, 0.665], ["Si", 0.8406, 0.247, 0.616], ["O", 0.6965, 0.1222, 0.5825], ["O", 0.7304, 0.9893, 0.8525], ["Si", 0.2566, 0.3824, 0.4778], ["Si", 0.1073, 0.2389, 0.5895], ["Al", 0.1556, 0.0906, 0.2863], ["O", 0.7051, 0.539, 0.6269], ["N", 0.0898, 0.6586, 0.2782], ["Si", 0.6675, 0.5234, 0.8093], ["N", 0.0019, 0.0611, 0.603], ["N", 0.2329, 0.677, 0.5539], ["Al", 0.6226, 0.0373, 0.8245], ["N", 0.6586, 0.3703, 0.7062], ["O", 0.7191, 0.8909, 0.5992], ["Si", 0.518, 0.6431, 0.4572], ["Si", 0.5226, 0.1377, 0.4457], ["O", 0.7948, 0.3631, 0.625], ["N", 0.1784, 0.0887, 0.3622], ["O", 0.4211, 0.7088, 0.4706], ["Si", 0.8549, 0.9166, 0.6302], ["N", 0.1362, 0.2783, 0.5236], ["Si", 0.2891, 0.7629, 0.8025], ["N", 0.8406, 0.6682, 0.2462], ["Si", 0.2406, 0.7216, 0.3143], ["N", 0.6974, 0.505, 0.8711], ["Al", 0.6537, 0.6946, 0.7159], ["O", 0.0565, 0.9111, 0.7068], ["O", 0.2589, 0.8753, 0.3397], ["N", 0.9359, 0.6408, 0.4568], ["Al", 0.0734, 0.3351, 0.7481], ["O", 0.0783, 0.902, 0.2903], ["N", 0.5714, 0.1584, 0.5087], ["O", 0.5475, 0.8693, 0.3493], ["N", 0.2256, 0.2906, 0.4229], ["O", 0.7237, 0.1461, 0.3424], ["N", 0.142, 0.7866, 0.6298], ["O", 0.9689, 0.251, 0.4], ["O", 0.7392, 0.9749, 0.4086], ["N", 0.2725, 0.3222, 0.6185], ["O", 0.6976, 0.6582, 0.7754], ["N", 0.7001, 0.1937, 0.4291], ["N", 0.1726, 0.47, 0.2275], ["Si", 0.9476, 0.9719, 0.7364], ["O", 0.9729, 0.4704, 0.8729], ["Si", 0.7408, 0.1885, 0.4917], ["Si", 0.4257, 0.323, 0.28], ["Al", 0.8372, 0.4559, 0.7332], ["Si", 0.9751, 0.7242, 0.2889], ["H", 0.8718, 0.6594, 0.2106], ["H", 0.8523, 0.2951, 0.2526], ["H", 0.1379, 0.4301, 0.1923], ["H", 0.6494, 0.3673, 0.2494], ["H", 0.1844, 0.3462, 0.8923], ["H", 0.7689, 0.9327, 0.841], ["H", 0.6479, 0.5135, 0.9019], ["H", 0.7785, 0.2011, 0.8753]]}, "structure_after_r2scan": {"lattice_angstrom": [[11.0, 0.0, 0.0], [-5.5, 9.526, 0.0], [0.0, 0.0, 26.347]], "sites_fractional": [["Mo", 0.1375, 0.7287, 0.0553], ["S", 0.8032, 0.3931, 0.9956], ["S", 0.8042, 0.394, 0.1144], ["Mo", 0.3041, 0.061, 0.056], ["S", 0.9708, 0.7286, 0.996], ["S", 0.9707, 0.7271, 0.1147], ["Mo", 0.1374, 0.2273, 0.0563], ["S", 0.8033, 0.8937, 0.9968], ["S", 0.8041, 0.8942, 0.1157], ["Mo", 0.3039, 0.5607, 0.0559], ["S", 0.9708, 0.2263, 0.9965], ["S", 0.9705, 0.2284, 0.1152], ["Mo", 0.4703, 0.8937, 0.0559], ["S", 0.1382, 0.5623, 0.9963], ["S", 0.1357, 0.5621, 0.1138], ["Mo", 0.4718, 0.3936, 0.0568], ["S", 0.1372, 0.0611, 0.9968], ["S", 0.1371, 0.0605, 0.1155], ["Mo", 0.6373, 0.7275, 0.0565], ["S", 0.3061, 0.3936, 0.9978], ["S", 0.3049, 0.3942, 0.1156], ["Mo", 0.8041, 0.0606, 0.0561], ["S", 0.4707, 0.727, 0.9968], ["S", 0.4696, 0.727, 0.1156], ["Mo", 0.6371, 0.2269, 0.0556], ["S", 0.3049, 0.8952, 0.9963], ["S", 0.3036, 0.894, 0.1151], ["Mo", 0.8046, 0.5607, 0.0551], ["S", 0.4705, 0.2277, 0.9967], ["S", 0.4712, 0.2263, 0.1157], ["Mo", 0.9702, 0.8943, 0.056], ["S", 0.6363, 0.5608, 0.9972], ["S", 0.6403, 0.561, 0.1152], ["Mo", 0.9705, 0.394, 0.0549], ["S", 0.6374, 0.0599, 0.9966], ["S", 0.6371, 0.0606, 0.1151], ["Al", 0.0891, 0.9421, 0.5893], ["N", 0.4971, 0.6017, 0.3905], ["N", 0.169, 0.4732, 0.4786], ["O", 0.6814, 0.753, 0.472], ["O", 0.4574, 0.3437, 0.3506], ["Al", 0.0273, 0.7858, 0.7644], ["O", 0.5191, 0.3939, 0.7887], ["N", 0.9504, 0.5905, 0.5609], ["Si", 0.2975, 0.9296, 0.6478], ["O", 0.9389, 0.6314, 0.7184], ["Al", 0.544, 0.3811, 0.4902], ["Si", 0.2916, 0.829, 0.4091], ["O", 0.1736, 0.4202, 0.9072], ["N", 0.8833, 0.3454, 0.5051], ["Si", 0.1646, 0.3304, 0.2717], ["O", 0.339, 0.1497, 0.2735], ["N", 0.2544, 0.0456, 0.6246], ["Si", 0.5081, 0.2993, 0.7399], ["O", 0.1678, 0.884, 0.4173], ["N", 0.9645, 0.7193, 0.3541], ["O", 0.6483, 0.0669, 0.7552], ["O", 0.5651, 0.6298, 0.2229], ["N", 0.8989, 0.7775, 0.6081], ["O", 0.5242, 0.8426, 0.5501], ["Si", 0.1233, 0.8946, 0.3563], ["N", 0.1031, 0.4149, 0.3125], ["Si", 0.8057, 0.6038, 0.578], ["Si", 0.059, 0.4831, 0.2623], ["N", 0.5187, 0.2481, 0.6127], ["O", 0.6478, 0.6116, 0.3135], ["N", 0.3451, 0.4055, 0.2748], ["O", 0.2477, 0.649, 0.8522], ["N", 0.3713, 0.6825, 0.2911], ["N", 0.4619, 0.9735, 0.413], ["Si", 0.7938, 0.9226, 0.4592], ["N", 0.8071, 0.8588, 0.6953], ["N", 0.7741, 0.0342, 0.5042], ["O", 0.7944, 0.467, 0.7965], ["Al", 0.8032, 0.4091, 0.8601], ["N", 0.4483, 0.2289, 0.4407], ["N", 0.2627, 0.6654, 0.3771], ["Si", 0.5803, 0.5207, 0.3636], ["Si", 0.8268, 0.2573, 0.3836], ["N", 0.4386, 0.9188, 0.8088], ["O", 0.239, 0.7617, 0.4658], ["Si", 0.1254, 0.4825, 0.8594], ["Si", 0.8805, 0.5741, 0.3957], ["O", 0.7183, 0.2104, 0.8569], ["Al", 0.3928, 0.7708, 0.5952], ["O", 0.1134, 0.8566, 0.5332], ["O", 0.3574, 0.7088, 0.6559], ["Si", 0.2692, 0.6499, 0.4932], ["Si", 0.3575, 0.216, 0.6361], ["N", 0.5879, 0.4011, 0.2518], ["O", 0.3357, 0.6872, 0.756], ["Si", 0.664, 0.3661, 0.6442], ["Si", 0.4336, 0.6927, 0.3529], ["Si", 0.1184, 0.7183, 0.5689], ["Si", 0.6232, 0.0005, 0.384], ["Al", 0.0337, 0.8298, 0.4676], ["O", 0.8149, 0.1302, 0.6628], ["N", 0.0673, 0.1622, 0.2625], ["Si", 0.6623, 0.582, 0.2533], ["N", 0.0035, 0.3043, 0.5893], ["N", 0.91, 0.4374, 0.3804], ["O", 0.4644, 0.1509, 0.7668], ["Al", 0.3896, 0.5712, 0.2436], ["Si", 0.4698, 0.0121, 0.7538], ["N", 0.2143, 0.4357, 0.7043], ["Si", 0.3299, 0.2255, 0.3954], ["Al", 0.0538, 0.1233, 0.4089], ["Al", 0.0893, 0.4481, 0.3798], ["O", 0.951, 0.8795, 0.7896], ["O", 0.1588, 0.7694, 0.7894], ["Si", 0.6827, 0.9583, 0.558], ["Al", 0.8221, 0.1445, 0.7273], ["Al", 0.5298, 0.1124, 0.5765], ["O", 0.8989, 0.3965, 0.2399], ["O", 0.913, 0.3332, 0.7374], ["O", 0.7034, 0.5145, 0.396], ["N", 0.4418, 0.4714, 0.4872], ["Si", 0.3426, 0.6124, 0.7045], ["Si", 0.338, 0.4028, 0.6799], ["O", 0.4207, 0.9468, 0.6071], ["N", 0.9614, 0.954, 0.4497], ["N", 0.3838, 0.2807, 0.6977], ["N", 0.4788, 0.5749, 0.6943], ["Si", 0.8724, 0.5054, 0.505], ["O", 0.1193, 0.3966, 0.8099], ["N", 0.975, 0.125, 0.7443], ["Si", 0.0411, 0.3528, 0.5248], ["O", 0.3744, 0.9488, 0.7029], ["N", 0.7115, 0.488, 0.5249], ["Al", 0.9882, 0.7482, 0.6662], ["Si", 0.8435, 0.2346, 0.6175], ["O", 0.7005, 0.1121, 0.5828], ["O", 0.7325, 0.9788, 0.8539], ["Si", 0.2583, 0.372, 0.4789], ["Si", 0.1109, 0.2268, 0.5908], ["Al", 0.1581, 0.0824, 0.2857], ["O", 0.7108, 0.5283, 0.6282], ["N", 0.0942, 0.6524, 0.2762], ["Si", 0.6706, 0.5139, 0.8106], ["N", 0.008, 0.0499, 0.6057], ["N", 0.2391, 0.6723, 0.5546], ["Al", 0.626, 0.0287, 0.8262], ["N", 0.6634, 0.3611, 0.7079], ["O", 0.7244, 0.8821, 0.6001], ["Si", 0.5192, 0.6329, 0.457], ["Si", 0.5235, 0.1265, 0.4468], ["O", 0.8003, 0.3525, 0.6269], ["N", 0.1799, 0.0797, 0.3621], ["O", 0.423, 0.6999, 0.4696], ["Si", 0.8593, 0.9067, 0.6314], ["N", 0.1396, 0.2641, 0.5249], ["Si", 0.2934, 0.7546, 0.8039], ["N", 0.8431, 0.6611, 0.2458], ["Si", 0.2437, 0.7139, 0.313], ["N", 0.6991, 0.4962, 0.8727], ["Al", 0.6568, 0.6857, 0.7171], ["O", 0.059, 0.9008, 0.708], ["O", 0.2611, 0.8652, 0.34], ["N", 0.9369, 0.6298, 0.4565], ["Al", 0.0775, 0.3252, 0.7503], ["O", 0.0808, 0.8937, 0.2905], ["N", 0.5723, 0.1446, 0.5096], ["O", 0.5466, 0.8565, 0.3511], ["N", 0.2277, 0.2817, 0.4232], ["O", 0.7202, 0.1343, 0.3431], ["N", 0.1447, 0.7799, 0.6302], ["O", 0.9719, 0.2441, 0.3976], ["O", 0.742, 0.9663, 0.4087], ["N", 0.276, 0.3121, 0.6201], ["O", 0.7005, 0.6486, 0.7766], ["N", 0.7017, 0.1824, 0.4304], ["N", 0.1819, 0.4673, 0.2231], ["Si", 0.9503, 0.9614, 0.7377], ["O", 0.9746, 0.4647, 0.875], ["Si", 0.7428, 0.1774, 0.4932], ["Si", 0.4278, 0.3149, 0.2794], ["Al", 0.8419, 0.4458, 0.735], ["Si", 0.9782, 0.7161, 0.2883], ["H", 0.8754, 0.6573, 0.2098], ["H", 0.8616, 0.2962, 0.2395], ["H", 0.153, 0.4335, 0.187], ["H", 0.65, 0.3584, 0.2475], ["H", 0.232, 0.3826, 0.8968], ["H", 0.7694, 0.9204, 0.8432], ["H", 0.648, 0.5049, 0.9029], ["H", 0.7855, 0.1943, 0.8756]]}, "definitions": "The barrier for holes is the channel's valence edge less the insulator's, and that for electrons is the insulator's conduction edge less the channel's. By our own rule, the glass's valence edge passes over one filled level for every 20 anions, which in oxides usually puts it 0.2 to 0.7 eV under the highest, and with nitrogen can put it further. Its conduction edge passes over up to as many empty levels that are spread over fewer than ten atoms.", "run_times": ["r²SCAN and HSE06 on the channel in our DFT code, 2 runs (3 to 12 atoms): 8 to 30 s each on 16 vCPUs (AMD EPYC, Intel Xeon).", "melt, quench and vibrations of the glass with PET-MAD, 6 runs (124 atoms): 2,562 to 3,800 s each on 4 vCPUs (AMD EPYC).", "r²SCAN relaxation of the glass in our DFT code, 6 runs (124 atoms): 82 to 322 s each on 16 vCPUs (AMD EPYC, Intel Xeon).", "levels of the glass in our DFT code, once with HSE06 and twice with dielectric-dependent PBE0, 6 runs (124 atoms): 240 to 288 s each on 16 vCPUs (AMD EPYC).", "melt and quench of the film with PET-MAD, 16 runs (150 atoms): 2,241 to 3,450 s each on 4 vCPUs (AMD EPYC).", "relaxation of the sheet on the film with PET-MAD and D3, 16 runs (186 atoms): 435 to 943 s each on 4 vCPUs (AMD EPYC).", "r²SCAN+rVV10 relaxation of the stack in our DFT code, 16 runs (186 atoms): 49 to 140 s each on 16 vCPUs (AMD EPYC, Intel Xeon)."]}